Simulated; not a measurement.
{"formula": "Ni", "space_group": "Fm-3m", "property": "sound speeds, the Debye temperature, and rough estimates of the thermal conductivity", "method": {"name": "Christoffel's equation for sound, starting from the crystal as relaxed in vdW-DF2", "program": "VASP 6.6.1", "run_in": "vdW-DF2", "by_quantity": ["Debye temperature, longitudinal speed of sound, transverse speed of sound: vdW-DF2, from the elastic constants"], "in_general": "The elastic constants, from strained cells in the ground state's own method, give the speeds and the Debye temperature. Cahill's model gives the conductivity of a glass, and Slack's formula a rough one for the crystal, with no scattering calculated and the anharmonicity guessed from Poisson's ratio. In our test on 51 measured crystals, with r²SCAN's elastic constants, Slack's was typically off by a factor of 2.6, either way. The ground state's own program gives the stresses. Our own scripts fit the elastic constants to them, and apply the published formulas."}, "structure": {"cell": {"a": 3.614}, "sites": [["Ni", "4a", 0, 0, 0]], "relaxed_in": "vdW-DF2", "starting_structure": "a measured one from the Crystallography Open Database"}, "values": {"longitudinal_sound_speed_of_a_polycrystal_in_km/s": 5.5, "shear_sound_speed_of_a_polycrystal_in_km/s": 2.9, "Debye_mean_of_the_sound_speeds_in_km/s": 3.22, "highest_sound_speed_in_any_direction_in_km/s": 5.82, "lowest_sound_speed_in_any_direction_in_km/s": 2.36, "acoustic_impedance_of_a_polycrystal_in_MRayl": 45.4, "Debye_temperature_from_the_elastic_constants_in_K": 421, "least_lattice_thermal_conductivity_at_300_K_by_Cahill's_model_in_W/(m_K)": 1.06, "lattice_thermal_conductivity_at_300_K_by_Slack's_formula_in_W/(m_K)": null}, "notes_on_the_results": {"notes": ["Sound, from the elastic constants by VASP's vdW-DF2: in a polycrystal 5.50 km/s lengthwise and 2.90 in shear, from a bulk modulus of 156 GPa, a shear modulus of 69.7 GPa and a density of 8.26 g/cm³. Its acoustic impedance is 45.4 MRayl.", "The three waves' speeds in km/s are 5.13, 3.34 and 3.34 along a. Over all directions they range from 2.36 to 5.82.", "Debye temperature: 421 K, from a mean speed of 3.22 km/s, which is over the single crystal's directions and weights the slowest waves most.", "Cahill's model gives 1.06 W/(m K) at 300 K for the conductivity that its lattice would have as a glass, which is roughly the least that it could have.", "In vdW-DF2 it is a metal, whose electrons carry and scatter heat, so Slack's estimate is left out."]}, "run_times": {"this_calculation": ["The learned potential PET-OMat, finite-difference Hessian to precondition DFT's relaxation, 3 runs (1 atom): 1 to 2 s each on 4 vCPUs (Intel Xeon), summing to 5 s.", "VASP, vdW-DF2 relaxation in a fixed cell for the elastic constants, 3 runs (1 atom, 32×32×32 k-mesh, spin-polarised, 1 step): 47 s to 2.6 min each on 16 vCPUs (AMD EPYC), summing to 5.9 min.", "Together these used 95 vCPU-minutes."]}}